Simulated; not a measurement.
{"formula": "Ba2Mg3In4", "space_group": "Cmce", "property": "relaxed structure and formation energy", "method": {"name": "r²SCAN", "program": "dft", "known_error": "On alloys and other crystals with few anions or none in our tests, it missed measured formation enthalpies by 0.05 eV per atom and volumes by 1.5% on average. Its competing phases and elements may have used any of our builds. Put on one zero, their energies agreed within 0.13 meV per atom in nine of ten, but about one magnetic run in fifty ended in another state."}, "notes": ["A learned potential took the relaxation's first steps, and DFT finished it. No distortion of lower symmetry was looked for, except any that an order of spins or orbitals brings, so the crystal may be unstable against one.", "The hull is built from a list of measured and predicted phases of these elements, in the same method. Most of those were relaxed by a learned potential and then loosely by DFT, which in a few left the potential's cell as it was.", "The states at the Fermi level are averaged over about 0.1 eV.", "A label such as Mg1 counts that element's sites, in the structure's order.", "The formation energy is relative to bcc Ba, hcp Mg and tetragonal In.", "Our list of phases has no other structure of this formula, so none was compared."], "values": {"formation_energy_eV_per_atom": -0.361, "energy_above_hull_meV_per_atom": 99, "cohesive_energy_eV_per_atom": 2.45, "band_gap_eV": 0.0, "states_at_fermi_level_per_eV_per_atom": 0.52, "unenhanced_sommerfeld_coefficient_mJ_per_K2_per_mol_of_atoms": 1.23, "density_g_per_cm3": 5.01, "volume_Å3_per_atom": 29.73, "magnetic_order": "none", "dimensions_of_bonding": 3, "is_polar": false, "nearest_neighbours_Å": {"Mg–In": 2.97, "Ba–In": 3.6}, "neighbours": {"Ba": "8 In (7 at 3.60 to 3.75 and 1 at 4.23 Å), 7 Mg at 3.69 to 4.27 Å and 3 Ba (1 at 4.15 and 2 at 4.19 Å)", "Mg1": "6 In (4 at 3.03 and 2 at 3.14 Å) and 6 Ba (4 at 3.92 and 2 at 3.95 Å) [icosahedron]", "Mg2": "5 In (1 at 2.97, 2 at 2.98 and 2 at 3.26 Å), 2 Mg at 3.32 Å and 4 Ba (2 at 3.69 and 2 at 4.27 Å)", "In1": "3 Mg (1 at 2.97 and 2 at 3.03 Å), 4 In (2 at 3.32 and 2 at 3.35 Å) and 4 Ba (2 at 3.60 and 2 at 3.75 Å)", "In2": "5 Mg (2 at 2.98, 1 at 3.14 and 2 at 3.26 Å), 2 In at 3.35 Å and 4 Ba (2 at 3.68, 1 at 3.70 and 1 at 4.23 Å)"}, "lowest_mixture_of_other_formulas": [{"formula": "BaMg2In2", "space_group": "I4/mmm", "share_of_atoms": 0.833, "formation_energy_eV_per_atom": -0.421, "structure_is_from": "the Materials Project"}, {"formula": "BaIn2", "space_group": "Imma", "share_of_atoms": 0.167, "formation_energy_eV_per_atom": -0.655, "structure_is_from": "the Materials Project"}], "energy_above_that_mixture_meV_per_atom": 99}, "structure": {"cell": {"a": 6.648, "b": 18.245, "c": 8.824}, "sites": [["Ba", "8f", 0, 0.1018, 0.3948], ["Mg", "4a", 0, 0, 0], ["Mg", "8e", 0.25, 0.2682, 0.25], ["In", "8e", 0.25, 0.4312, 0.25], ["In", "8f", 0, 0.1722, 0.0013]], "relaxed_in": "r²SCAN", "before_relaxation": {"source": "a calculated one from the Alexandria database", "space_group": "Cmce", "cell": {"a": 6.573, "b": 18.224, "c": 9.087}, "sites": [["Ba", "8f", 0, 0.1049, 0.3981], ["Mg", "4a", 0, 0, 0], ["Mg", "8e", 0.25, 0.2716, 0.25], ["In", "8e", 0.25, 0.4354, 0.25], ["In", "8f", 0, 0.1771, 0.0053]]}}, "notes_on_the_results": {"notes": ["No moments survive from a start with parallel spins."]}, "run_times": {"relaxation_and_ground_state": ["The learned potential PET-MAD, first guess at the structure, which DFT may not use (18 atoms): 14 s on 4 vCPUs (AMD EPYC).", "r²SCAN single point, 2 runs (18 atoms): 29 s (72 k-points, light settings) and 69 s (24 k-points, spin-polarised) on 4 vCPUs (Intel Xeon).", "r²SCAN single point, 2 runs (18 atoms): 12 s (160 k-points) and 22 s (72 k-points, spin-polarised, light settings) on 16 vCPUs (Intel Xeon).", "r²SCAN relaxation, 2 runs (18 atoms): 24 s (72 k-points, 5 steps) and 28 s (160 k-points, 4 steps) on 16 vCPUs (Intel Xeon).", "r²SCAN single point with band energies (18 atoms, 96 k-points, bands at 96 k-points): 40 s on 16 vCPUs (Intel Xeon).", "Together these used 41 vCPU-minutes."]}}